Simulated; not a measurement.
{"formula": "Sr5Si2As", "space_group": "I4/mcm", "property": "magnetic ground state among collinear orders", "method": {"name": "r²SCAN", "program": "dft", "known_error": "On insulators without a U in our tests, it told rightly whether a magnet has a net moment or is an antiferromagnet in 124 of 135, missed measured ordered moments by 0.4 μB on average, and gave an order to 9 of 22 that really have none. Its competing phases and elements may have used any of our builds. Put on one zero, their energies agreed within 0.13 meV per atom in nine of ten, but about one magnetic run in fifty ended in another state."}, "notes": ["The moments are spins alone, and a site's is that within a sphere whose radius is about 0.4 of its atom's shortest bond.", "A label such as Sr2 counts that element's sites, in the structure's order."], "caution": "Some of these results are doubtful; see the notes after them.", "structure": {"cell": {"a": 8.127, "c": 15.306}, "sites": [["Sr", "4c", 0, 0, 0], ["Sr", "16l", 0.1745, 0.6745, 0.1433], ["Si", "8h", 0.3908, 0.8908, 0], ["As", "4a", 0, 0, 0.25]], "relaxed_in": "r²SCAN", "starting_structure": "a calculated one from the Alexandria database"}, "values": {"magnetic_order": "antiferromagnetic", "kind_of_order_is_decided_in_this_method": true, "net_moment_μB_per_formula_unit": 0.0, "site_moments_μB": {"Sr2": [0.04, -0.04], "As": [0.04, -0.04]}, "list_of_orders": [{"order": "the ground state's order (spins opposed in none of the Sr2–Sr2 pairs at 3.70 Å and all at 4.39 Å)", "energy_meV_per_magnetic_atom": -4.5}, {"order": "spins opposed in half of the Sr2–Sr2 pairs at 3.70 Å and half at 4.39 Å", "energy_meV_per_magnetic_atom": -3.7}, {"order": "spins opposed in all of the Sr2–Sr2 pairs at 3.70 Å and all at 4.39 Å", "energy_meV_per_magnetic_atom": -2.4}, {"order": "parallel spins", "energy_meV_per_magnetic_atom": 0}]}, "ground_state": {"method": "r²SCAN", "program": "dft", "energy_above_hull_meV_per_atom": 8}, "notes_on_the_results": {"notes": ["By their coarse meshes of k-points, the list's energies can be several meV off.", "Spins are parallel out to 4.32 Å, and opposed in all of the Sr2–Sr2 pairs at 4.39 Å and in none of the As–As pairs at 5.75 Å. Each spin is spread over several atoms or lies between them. The spin density's absolute value adds up to 0.92 μB per formula unit, and the moments within atomic spheres, without their signs, to 0.21. The state that counts as parallel spins has a net moment of 0.98 μB per formula unit.", "This is the lowest state found from 14 collinear starts. The list's distances and energies, per magnetic atom, are from rougher runs with fewer k-points, on the structure relaxed from parallel spins. With the full k-points, and relaxed only where that promised a gain, this state lies 4.4 meV per magnetic atom below parallel spins. Relaxing this order promised next to no gain, so its structure is the one to which the parallel start relaxed. Most of the moment lies outside the spheres of the atoms that count as magnetic, so these energies aren't couplings between those atoms' spins. The list leaves out the starts that lost their opposed spins, or that were compared only on other k-points. In the list, the state at 0 is a metal. The atoms that count as magnetic here are 4/5 of the Sr and all of the As."]}}